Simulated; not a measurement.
{"material": "amorphous SiO₂/largely crystalline HfO₂ with an oxide layer of 75% Al and 25% Y", "family": "dipole layers between amorphous silica and largely crystalline hafnia", "design": {"dopant": "Al", "codopant": "Y", "share": 25}, "added_cations_1e14_per_cm2": {"Al": 5.44, "Y": 1.81}, "method": "Learned potentials made this structure. NEP89 quenched the two films, and PET-MAD relaxed them, and then, with every mass set to 25 u, melted the middle of the stack at 5000 K, held it at 3200 K for 4.5 ps, cooled it to 1400 K in 9 ps and then to 100 K, and relaxed it. r²SCAN at 500 eV (PAW, Γ point, dipole correction) then relaxed it for up to 12 steps, towards 0.12 eV/Å. Atoms tagged 0 stayed where the potentials put them, and those tagged 2 moved as one body. The undoped stacks' and crystalline oxides' values were calculated beforehand in the DFT code, with the same PAW files. A threshold shift is the vacuum step of a blank, which is the same stack with a layer of HfO₂, less this stack's.", "check_against_measurements": "This method missed its check: for six elements, differences between mean shifts were 0.32 V off, where 0.25 was allowed and predicting no change gives 0.44. That supports a large change's direction, and not its size. The other quantities are unchecked. Measured with Al alone, in other stacks: +40 mV for each 10¹⁴/cm² (Suarez-Segovia et al., IEEE Electron Device Letters), and +0.12 V for 0.56 nm of its oxide (Zheng et al., IEEE Transactions on Electron Devices, 2022). Measured with Y alone, in other stacks: −0.14 V for 0.1 nm of its oxide, and −0.22 V for 0.7 nm (Zheng et al., IEEE Transactions on Electron Devices, 2022).", "limits": "There is no silicon channel, gate metal or fixed charge, and the layer was put at the interface by hand. The potentials have no explicit long-range electrostatics. PET-MAD's energies favour large dipoles more than r²SCAN's do, so it probably exaggerates differences between layers. The slab's free faces can set its gap. The melt's height is fixed by an assumed volume for each oxide, which the added thickness mostly repeats.", "note": "This is one small glass. Its step scatters from glass to glass by 0.6 to 1.2 V, depending on the layer, so only the mean of many is a prediction. A state's shares are as the DFT code divides it among the atoms, and another division would give other shares.", "zero_of_the_shifts": "The blank only adds HfO₂ to HfO₂, which should shift nothing, yet its vacuum step lies 0.26 ± 0.05 V from that of the stack with no layer, for an unknown cause. So the zero of these shifts is unsure by about that much, and those from the blank were mostly more negative than the measured ones. This layer's mean shift is negative from the blank and positive from the stack with no layer, so the calculation doesn't show which way it moves a threshold.", "threshold_shift_of_all_cells_V": {"mean": -0.074, "standard_error": 0.081, "cells": 128, "mean_from_the_stack_with_no_layer": 0.19}, "r2SCAN": {"vacuum_step_hafnia_less_silica_eV": -1.174, "slab_gap_eV": 4.262, "highest_filled_state_shares": {"Si": 0.0, "O": 0.94, "Hf": 0.04, "Y": 0.0, "Al": 0.01}, "lowest_empty_state_shares": {"Si": 0.0, "O": 0.46, "Hf": 0.53, "Y": 0.0, "Al": 0.01}, "threshold_shift_V": -0.366, "largest_force_left_eV_per_angstrom": 0.094, "dopants": {"Al": {"effective_coordination_number": 4.14, "oxygen_bond_angstrom": 1.78, "share_of_its_oxygens_on_Si": 0.17, "share_of_its_oxygens_on_Hf": 0.88}, "Y": {"effective_coordination_number": 5.19, "oxygen_bond_angstrom": 2.258, "share_of_its_oxygens_on_Si": 0.25, "share_of_its_oxygens_on_Hf": 0.75}}, "Si_O_Si_bridges": 43, "oxygens_on_one_Si": 10, "O_O_bonds": 0}, "structure_from_the_learned_potentials": {"cell_angstrom": [10.5, 10.5, 29.0], "elements": "Si O Si O O O O Si Si Si O Si Si O O O O O Si O O O Si Si O O Si O O Si Si O Si O O O O O Si O O Si O O O O O Si Si O O O O Si Si O O O O O O Si Si O O O O Si O Si O O O Hf Hf O Hf Hf O Hf Hf O O O O O O O O O Hf Hf Hf O O O O O O O Hf Hf Hf Hf O O O O Hf O O O Hf O O Hf O O O O O Hf O O O O O Hf O O O O Hf O Hf Hf Hf Hf O O O O O Hf O O Y O Al O Al Al O O Y O O Al O O Al O O Al", "tags": "11111001000011011001110101010110000100111000010100101100000111001011101122211121121121111122211112121112121211111212221211212212111211111211122111111111111111111111", "positions_angstrom": [[6.367, 6.844, 9.658], [7.797, 6.422, 15.984], [1.769, 4.173, 10.62], [3.237, 0.699, 11.998], [7.207, 0.286, 9.79], [4.228, 0.771, 6.006], [3.615, 0.023, 8.36], [10.128, 6.157, 10.12], [8.544, 1.323, 6.122], [1.654, 8.799, 6.626], [7.317, 7.693, 6.103], [6.32, 3.353, 6.158], [7.589, 4.547, 10.93], [7.173, 3.233, 10.055], [10.498, 6.438, 8.547], [6.524, 5.758, 10.822], [8.907, 5.104, 10.191], [3.289, 8.769, 6.457], [4.272, 9.977, 6.975], [6.835, 8.256, 10.308], [0.533, 0.33, 12.136], [7.643, 4.216, 12.481], [1.027, 1.058, 5.837], [5.822, 2.924, 9.231], [3.034, 5.487, 8.023], [4.958, 1.882, 10.203], [7.544, 6.204, 6.745], [9.931, 7.545, 10.874], [8.376, 9.32, 7.986], [4.786, 1.113, 11.646], [5.068, 2.985, 14.19], [3.107, 3.1, 7.132], [0.102, 6.146, 6.967], [7.594, 2.522, 5.573], [7.888, 10.376, 5.706], [5.218, 1.994, 12.915], [9.104, 5.886, 6.438], [1.35, 9.315, 8.168], [1.812, 1.245, 11.498], [9.725, 0.383, 9.956], [0.726, 5.323, 11.019], [2.081, 4.222, 7.667], [1.308, 1.248, 7.442], [0.946, 4.78, 6.66], [2.177, 1.953, 5.059], [1.666, 2.861, 11.616], [8.712, 1.345, 7.766], [6.982, 9.698, 10.975], [7.343, 9.203, 6.706], [6.665, 4.953, 6.165], [2.2, 9.223, 15.504], [1.139, 9.95, 5.579], [5.674, 10.238, 11.733], [3.986, 5.464, 9.328], [8.544, 0.18, 8.89], [5.803, 9.532, 7.098], [6.145, 2.661, 7.636], [0.892, 7.412, 6.317], [7.179, 6.339, 8.324], [8.904, 1.871, 12.192], [1.471, 3.69, 9.09], [9.474, 0.57, 11.547], [2.012, 0.276, 8.554], [4.918, 3.121, 5.321], [3.188, 4.971, 10.659], [10.025, 1.533, 5.477], [1.747, 0.889, 9.959], [7.501, 7.253, 14.559], [5.036, 4.298, 9.076], [3.613, 2.255, 5.832], [4.759, 6.891, 9.377], [8.94, 6.925, 13.785], [2.151, 9.735, 22.092], [9.157, 8.064, 23.223], [0.418, 5.627, 21.614], [5.652, 7.154, 17.885], [9.16, 2.707, 20.983], [8.343, 2.926, 13.792], [9.166, 4.638, 22.12], [5.632, 2.875, 17.193], [5.817, 8.214, 19.599], [7.407, 6.819, 23.35], [7.746, 0.601, 17.407], [7.493, 1.117, 20.791], [5.655, 1.672, 22.797], [10.203, 9.601, 14.657], [7.342, 6.474, 19.689], [2.352, 10.019, 18.595], [2.178, 7.076, 17.625], [2.736, 4.381, 17.202], [3.898, 0.336, 22.63], [7.399, 0.336, 22.641], [5.654, 8.072, 23.216], [3.926, 8.773, 20.0], [3.908, 3.646, 20.651], [0.014, 0.381, 16.995], [4.216, 2.612, 15.543], [3.909, 9.258, 23.933], [6.162, 6.748, 13.92], [9.157, 1.668, 22.813], [1.993, 7.355, 15.544], [2.439, 2.423, 16.769], [8.673, 9.983, 15.978], [3.918, 5.63, 21.613], [5.405, 4.451, 18.544], [2.156, 1.672, 22.795], [1.838, 2.154, 18.892], [2.146, 7.165, 21.416], [7.037, 5.517, 17.824], [3.861, 1.096, 20.681], [3.54, 6.163, 19.604], [6.138, 2.049, 19.003], [2.169, 2.724, 20.965], [5.668, 4.644, 22.11], [5.538, 4.989, 16.282], [0.396, 0.334, 22.64], [5.648, 7.164, 21.41], [3.907, 6.817, 23.353], [9.155, 5.91, 18.125], [0.403, 9.254, 23.941], [6.562, 2.909, 14.887], [9.136, 2.285, 17.078], [7.397, 9.257, 23.941], [4.573, 4.408, 13.669], [2.166, 4.642, 22.111], [0.408, 6.813, 23.359], [0.343, 3.236, 16.958], [7.422, 5.628, 21.612], [0.458, 1.25, 20.876], [8.827, 1.441, 15.213], [9.387, 1.868, 19.047], [5.656, 9.737, 22.081], [4.031, 5.855, 17.636], [9.263, 8.438, 17.306], [0.606, 0.488, 18.959], [9.198, 7.765, 19.441], [5.701, 2.754, 20.91], [2.153, 8.067, 23.221], [7.475, 3.754, 20.566], [0.254, 9.067, 19.671], [0.411, 3.85, 20.39], [9.16, 7.161, 21.415], [9.151, 9.731, 22.095], [2.169, 8.015, 19.507], [5.565, 10.077, 18.796], [7.714, 9.154, 19.574], [10.335, 8.403, 12.74], [1.091, 6.855, 13.703], [1.016, 10.487, 15.467], [9.773, 4.133, 14.27], [9.343, 6.843, 16.677], [3.942, 0.258, 19.035], [7.666, 3.62, 17.28], [3.764, 6.584, 15.527], [0.822, 4.901, 18.235], [0.494, 6.496, 19.736], [0.239, 6.169, 15.942], [7.091, 0.457, 19.082], [7.486, 8.823, 14.922], [8.419, 9.801, 11.899], [5.039, 5.699, 14.694], [4.04, 1.554, 17.718], [1.75, 1.496, 15.21], [10.276, 5.752, 14.218]]}, "structure_after_r2SCAN": {"cell_angstrom": [10.5, 10.5, 29.0], "elements": "Si O Si O O O O Si Si Si O Si Si O O O O O Si O O O Si Si O O Si O O Si Si O Si O O O O O Si O O Si O O O O O Si Si O O O O Si Si O O O O O O Si Si O O O O Si O Si O O O Hf Hf O Hf Hf O Hf Hf O O O O O O O O O Hf Hf Hf O O O O O O O Hf Hf Hf Hf O O O O Hf O O O Hf O O Hf O O O O O Hf O O O O O Hf O O O O Hf O Hf Hf Hf Hf O O O O O Hf O O Y O Al O Al Al O O Y O O Al O O Al O O Al", "tags": "11111001000011011001110101010110000100111000010100101100000111001011101122211121121121111122211112121112121211111212221211212212111211111211122111111111111111111111", "positions_angstrom": [[6.384, 6.852, 9.676], [8.259, 6.551, 15.966], [1.779, 4.206, 10.609], [3.327, 0.782, 11.995], [7.233, 0.289, 9.811], [4.228, 0.771, 6.006], [3.615, 0.023, 8.36], [10.188, 6.262, 10.142], [8.544, 1.323, 6.122], [1.654, 8.799, 6.626], [7.317, 7.693, 6.103], [6.32, 3.353, 6.158], [7.631, 4.625, 10.955], [7.25, 3.333, 10.023], [10.498, 6.438, 8.547], [6.481, 5.76, 10.85], [8.882, 5.337, 10.243], [3.289, 8.769, 6.457], [4.272, 9.977, 6.975], [6.886, 8.254, 10.344], [0.633, 0.351, 12.085], [7.8, 4.246, 12.485], [1.027, 1.058, 5.837], [5.883, 2.976, 9.235], [3.034, 5.487, 8.023], [5.057, 1.93, 10.232], [7.544, 6.204, 6.745], [10.18, 7.675, 10.874], [8.376, 9.32, 7.986], [4.893, 1.166, 11.677], [5.434, 3.076, 14.172], [3.107, 3.1, 7.132], [0.102, 6.146, 6.967], [7.594, 2.522, 5.573], [7.888, 10.376, 5.706], [5.363, 2.035, 12.936], [9.104, 5.886, 6.438], [1.35, 9.315, 8.168], [1.899, 1.3, 11.482], [9.771, 0.355, 9.914], [0.72, 5.329, 11.031], [2.081, 4.222, 7.667], [1.308, 1.248, 7.442], [0.946, 4.78, 6.66], [2.177, 1.953, 5.059], [1.713, 2.905, 11.612], [8.712, 1.345, 7.766], [7.046, 9.703, 11.012], [7.343, 9.203, 6.706], [6.665, 4.953, 6.165], [2.64, 9.319, 15.482], [1.139, 9.95, 5.579], [5.736, 10.259, 11.76], [4.006, 5.488, 9.313], [8.544, 0.18, 8.89], [5.803, 9.532, 7.098], [6.145, 2.661, 7.636], [0.892, 7.412, 6.317], [7.179, 6.339, 8.324], [9.072, 1.923, 12.117], [1.469, 3.705, 9.09], [9.556, 0.571, 11.504], [2.012, 0.276, 8.554], [4.918, 3.121, 5.321], [3.194, 5.006, 10.639], [10.025, 1.533, 5.477], [1.812, 0.94, 9.947], [7.952, 7.379, 14.551], [5.055, 4.323, 9.062], [3.613, 2.255, 5.832], [4.776, 6.918, 9.373], [9.387, 7.059, 13.778], [2.653, 9.898, 22.058], [9.659, 8.227, 23.188], [0.92, 5.79, 21.58], [6.138, 7.286, 17.85], [9.664, 2.862, 20.953], [8.717, 3.024, 13.74], [9.668, 4.801, 22.086], [6.106, 2.988, 17.162], [6.311, 8.356, 19.55], [7.91, 6.982, 23.316], [8.206, 0.754, 17.368], [7.985, 1.273, 20.76], [6.157, 1.835, 22.763], [10.645, 9.722, 14.641], [7.838, 6.625, 19.653], [2.821, 10.162, 18.56], [2.646, 7.199, 17.577], [3.216, 4.503, 17.223], [4.4, 0.499, 22.595], [7.901, 0.499, 22.607], [6.156, 8.235, 23.182], [4.415, 8.938, 19.936], [4.409, 3.803, 20.627], [0.454, 0.502, 16.979], [4.623, 2.785, 15.559], [4.412, 9.421, 23.898], [6.635, 6.849, 13.883], [9.66, 1.831, 22.778], [2.453, 7.458, 15.496], [2.911, 2.54, 16.773], [9.113, 10.114, 15.948], [4.42, 5.794, 21.578], [5.894, 4.584, 18.505], [2.659, 1.835, 22.76], [2.318, 2.287, 18.868], [2.648, 7.328, 21.382], [7.52, 5.64, 17.795], [4.347, 1.241, 20.649], [4.037, 6.326, 19.566], [6.636, 2.205, 18.98], [2.677, 2.874, 20.934], [6.17, 4.807, 22.075], [6.02, 5.115, 16.243], [0.899, 0.497, 22.606], [6.15, 7.327, 21.376], [4.409, 6.98, 23.319], [9.648, 6.044, 18.09], [0.905, 9.417, 23.907], [6.942, 2.927, 14.829], [9.612, 2.418, 17.036], [7.899, 9.42, 23.907], [5.006, 4.518, 13.646], [2.669, 4.805, 22.077], [0.91, 6.976, 23.325], [0.81, 3.379, 16.93], [7.925, 5.791, 21.578], [0.953, 1.403, 20.843], [9.282, 1.587, 15.166], [9.857, 2.005, 19.015], [6.158, 9.9, 22.046], [4.512, 5.99, 17.592], [9.723, 8.566, 17.255], [1.077, 0.627, 18.939], [9.684, 7.905, 19.4], [6.205, 2.914, 20.874], [2.656, 8.23, 23.187], [7.982, 3.918, 20.535], [0.733, 9.209, 19.626], [0.911, 4.001, 20.361], [9.662, 7.324, 21.38], [9.653, 9.894, 22.061], [2.653, 8.16, 19.459], [6.072, 10.227, 18.783], [8.212, 9.304, 19.543], [10.756, 8.507, 12.716], [1.531, 6.976, 13.642], [1.464, 10.589, 15.471], [10.14, 4.275, 14.15], [9.816, 6.969, 16.636], [4.429, 0.363, 19.022], [8.14, 3.753, 17.211], [4.225, 6.687, 15.476], [1.297, 5.038, 18.209], [0.992, 6.645, 19.703], [0.696, 6.277, 15.885], [7.591, 0.611, 19.059], [7.915, 8.948, 14.91], [8.49, 9.842, 11.904], [5.508, 5.803, 14.658], [4.529, 1.666, 17.71], [2.206, 1.592, 15.223], [10.718, 5.868, 14.164]]}, "run_times": ["melt and quench of 2 cells with the learned potential PET-MAD, 64 runs (164 atoms): 2,008 to 5,995 s each on 4 vCPUs (AMD EPYC, Intel Xeon).", "r²SCAN relaxation, 128 runs (164 atoms): 88 to 833 s each on 16 vCPUs (AMD EPYC, Intel Xeon).", "HSE06 single point, 4 runs (164 atoms): 411 to 614 s each on 16 vCPUs (AMD EPYC)."]}